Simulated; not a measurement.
{"formula": "C18H12ClCu2N4O2", "space_group": "Ama2", "property": "band gap and magnetic moments under pressure", "method": {"name": "r²SCAN+rVV10, from cells of slightly less and more volume with the shape and atoms relaxed, at 0 K", "program": "dft", "known_error": "In our tests of r²SCAN on nine mostly stiff crystals without moments, the gap's dE/d ln V was on average 1.0 eV from the measured one and its dE/dP 7 meV per GPa, though a soft crystal's error per GPa can be many times that, and those tests say nothing of a magnet's slopes."}, "notes": ["Its molecules, chains or layers are only weakly bound to one another, so the modulus, and any slope per GPa, is rough.", "The remaining notes are on the crystal's structure and ground state.", "r²SCAN binds monovalent Cu in oxides too weakly against divalent Cu and the metal, by about 0.1 eV for each Cu atom in our test against measurement. So it makes Cu₂O unstable against CuO and Cu, though the real one is stable. r²SCAN binds monovalent Cu in halides too weakly against divalent Cu and the metal, by 0.3 to 0.5 eV for each Cu atom in our tests against measurement. So it makes the real CuCl, CuBr and CuI unstable, and halides with less Cu too stable.", "Without a U, the gap in r²SCAN+rVV10 of a compound with moments on an open d shell can be several times too narrow.", "r²SCAN+rVV10 can choose the wrong magnetic order, or give one to a crystal that really has none."], "caution": "Some of these results are doubtful; see the notes after them.", "values": {"gap_slope_with_pressure_meV_per_GPa": 34.6, "gap_slope_with_log_volume_eV": -0.51, "least_direct_gap_slope_with_log_volume_eV": -0.51, "log_moment_slope_with_log_volume": null, "hydrostatic_bulk_modulus_GPa": 14.6}, "structure": {"cell": {"a": 13.205, "b": 10.076, "c": 11.764}, "sites": [["Cu", "4a", 0, 0, -0.002], ["Cu", "4b", 0.25, 0.0781, 0.3025], ["C", "8c", 0.011, 0.3082, 0.9889], ["C", "8c", 0.0315, 0.225, 0.5934], ["C", "8c", 0.0523, 0.1474, 0.4031], ["C", "8c", 0.1354, 0.2161, 0.6083], ["C", "8c", 0.145, 0.4428, 0.2942], ["C", "8c", 0.1941, 0.0363, 0.0848], ["C", "8c", 0.1945, 0.1767, 0.5164], ["C", "8c", 0.1964, 0.4776, 0.3938], ["C", "8c", 0.1972, 0.4104, 0.1965], ["O", "8c", 0.1501, 0.062, 0.1791], ["N", "8c", 0.1423, 0.0078, 0.9914], ["N", "8c", 0.1524, 0.141, 0.4165], ["H", "8c", 0.0167, 0.2406, 0.1619], ["H", "8c", 0.0233, 0.1168, 0.3209], ["H", "8c", 0.0628, 0.4404, 0.2963], ["H", "8c", 0.0916, 0.3016, 0.9716], ["H", "8c", 0.1573, 0.3861, 0.1191], ["H", "8c", 0.17, 0.2433, 0.6888], ["Cl", "4b", 0.25, 0.3402, 0.8668]], "relaxed_in": "r²SCAN+rVV10", "starting_structure": "a measured one from the Crystallography Open Database"}, "ground_state": {"method": "r²SCAN+rVV10", "program": "dft", "energy_above_hull_meV_per_atom": 223, "band_gap_eV": 1.41, "magnetic_order": "ferromagnetic", "kind_of_order_is_decided_in_this_method": false}, "notes_on_the_results": {"notes": ["With 2% less and more volume (steps of 0.02 in ln V), and the shape and atoms relaxed, in the same magnetic order, the pressure changes by +0.32 and −0.26 GPa, which is a bulk modulus of 14.6 GPa. Each 1% of volume changes a by 0.01%, b by 0.81% and c by 0.17%.", "The r²SCAN+rVV10 gap changes by +10 meV when squeezed and by −11 meV when stretched, so dE/d ln V is −0.51 eV and dE/dP is 34.6 meV per GPa.", "The gap stays direct, so the least direct gap has nearly the same slope.", "The moments are too weak for a slope, at 0.031 μB per atom. From the squeezed cell to the stretched one, the integral of the spin density's size is 0.031, 0.031 and 0.031 μB per atom.", "A slope of under 1 eV in the volume is within the method's error, so even its sign is unsure.", "The remaining notes are on the crystal's structure and ground state.", "Its volume ends 6% smaller than in the measured structure from which it began. The calculation leaves out thermal and zero-point expansion.", "The magnetic order is undecided, since the lowest states are too close to rank with confidence."]}, "run_times": {"this_property": ["r²SCAN+rVV10 relaxation in a fixed cell, 6 runs (78 atoms, 75 k-points, spin-polarised): from 83 s (1 step) to 8.4 min (9 steps) on 16 vCPUs, summing to 21 min.", "r²SCAN+rVV10 single point with band energies, 3 runs (78 atoms, 75 k-points, bands at 14 k-points, spin-polarised): 43 s to 1.9 min each on 16 vCPUs, summing to 3.4 min.", "Together these used 6.5 vCPU-hours."]}}